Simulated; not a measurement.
{"film": "amorphous In–Ga–Zn oxide (In:Ga:Zn = 1:3:6)", "defect": "none", "method": "Plane-wave PAW DFT in VASP 6.6.1, with the potentials In_d, Ga_d_GW, Zn, O and H, at 450 eV, in a periodic amorphous cell of about 72 metal atoms, made self-consistent at the one k-point (¼, ¼, ¼). Each run begins with a rough one in PBEsol, which in a charged cell gives a BRMIX warning, as it starts from neutral atoms. Every run is a single point at a structure that r²SCAN relaxed in our DFT code, in a cell that a learned potential had quenched. r²SCAN and LAK are meta-GGAs, and HSE06 is a screened hybrid. A quadrupole coupling, as NMR sees it, is C_Q = eQV_zz/h, where V_zz is the largest principal value in size of the electric field gradient at the nucleus, with the atoms at rest and no spin. η is that tensor's asymmetry, from 0 to 1, and near 1 the sign of C_Q means little. Q is 2.85783 for ²H, −25.58 for ¹⁷O, 772 for ¹¹⁵In, 107 for ⁷¹Ga and 122 for ⁶⁷Zn, in mb (Pyykkö, Mol. Phys. 116, 1328, 2018), the last good to 8%. The cores are frozen, so their polarisation is left out. Semicore r²SCAN frees the s and p shells under the metals' d shells, with their _sv_GW potentials at 520 eV. In, Ga and Zn count as bonded to O within 2.65, 2.35 and 2.5 Å, and to H within 2.45, 2.2 and 2.25, and H to O within 1.3.", "film's_making": "The film is modelled by 8 cubic, periodic and stoichiometric cells of 154 atoms, with no surface and no hydrogen of their own. A learned potential cooled each from a melt, at 10 K/ps from 1,900 to 700 K, at no pressure. r²SCAN relaxed the cells to zero pressure, though a cube keeps a shear stress of about 1 GPa, and aged them: it put a vacancy (neutral, and +2) or a proton at each O, or a hydride beside each metal atom, relaxed, undid that and relaxed again, and kept any form that was over 0.04 eV lower with no O–O or metal–metal bond. A wider search can still find lower ones. A sputtered or ALD film isn't made so, and its structure may differ.", "known_errors": "Against PySCF's r²SCAN with all electrons in 11 small molecules, the gradients at In, Ga and Zn were on average 10 to 12% too small with the usual potentials, and 2 to 4% with semicore ones, which free the next s and p shells. With either they were about 4% too small at O, and 3% too large at H. In four cells of amorphous InGaZnO₄, semicore potentials raised In's by 10%, Ga's by 9% and Zn's by 4%. No value here is corrected for that. In five defects' cells with the usual potentials, a cutoff of 600 eV or four k-points moved an element's in r²SCAN by under 1% on average. No larger cell was tried, and no second code has repeated a film.", "lab_check": "Against seven measured couplings of Zn, Ga and O in crystalline oxides and hydroxides, r²SCAN's median miss was 20%, which misses our bar of 15%, LAK's 20% and HSE06's 18%. r²SCAN's were 20 to 26% too small at three Ga, 43% at the one Zn, and up to 17% too large at three O. With semicore potentials, which we tried afterwards, its median miss was 18%. We found none at In or H, or in a film.", "summary_of": "Quadrupole couplings", "density_g/cm³": 5.44, "cells": 8, "the mean size of ¹¹⁵In's C_Q over a cell's atoms, in MHz": {"values": 8, "mean": {"r²SCAN": 207, "LAK": 205, "HSE06": 219, "semicore r²SCAN": 227}, "standard_deviation": {"r²SCAN": 31, "LAK": 31, "HSE06": 33, "semicore r²SCAN": 34}, "least": {"r²SCAN": 178, "LAK": 177, "HSE06": 189, "semicore r²SCAN": 191}, "most": {"r²SCAN": 263, "LAK": 260, "HSE06": 278, "semicore r²SCAN": 286}}, "the mean size of ¹⁷O's C_Q over a cell's atoms, in MHz": {"values": 8, "mean": {"r²SCAN": 3.58, "LAK": 3.37, "HSE06": 3.72, "semicore r²SCAN": 3.59}, "standard_deviation": {"r²SCAN": 0.21, "LAK": 0.18, "HSE06": 0.22, "semicore r²SCAN": 0.21}, "least": {"r²SCAN": 3.25, "LAK": 3.07, "HSE06": 3.38, "semicore r²SCAN": 3.25}, "most": {"r²SCAN": 3.85, "LAK": 3.59, "HSE06": 4.0, "semicore r²SCAN": 3.85}}, "the mean size of ⁶⁷Zn's C_Q over a cell's atoms, in MHz": {"values": 8, "mean": {"r²SCAN": 22.3, "LAK": 22.7, "HSE06": 22.8, "semicore r²SCAN": 23.1}, "standard_deviation": {"r²SCAN": 1.4, "LAK": 1.4, "HSE06": 1.4, "semicore r²SCAN": 1.4}, "least": {"r²SCAN": 20.5, "LAK": 20.9, "HSE06": 20.9, "semicore r²SCAN": 21.2}, "most": {"r²SCAN": 24.6, "LAK": 25.0, "HSE06": 25.1, "semicore r²SCAN": 25.3}}, "the mean size of ⁷¹Ga's C_Q over a cell's atoms, in MHz": {"values": 8, "mean": {"r²SCAN": 16.1, "LAK": 16.2, "HSE06": 16.8, "semicore r²SCAN": 17.6}, "standard_deviation": {"r²SCAN": 2.0, "LAK": 2.0, "HSE06": 2.1, "semicore r²SCAN": 2.2}, "least": {"r²SCAN": 14.1, "LAK": 14.1, "HSE06": 14.6, "semicore r²SCAN": 15.4}, "most": {"r²SCAN": 19.0, "LAK": 19.0, "HSE06": 19.8, "semicore r²SCAN": 20.7}}}